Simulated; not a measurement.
{"formula": "C14H14FeO7", "space_group": "P2_1", "property": "Bader charges", "method": {"name": "r²SCAN+rVV10, with Bader's analysis of the density", "program": "our DFT code", "known_error": "In our tests on over 100 crystals, our DFT code's and VASP's mean charges of an element differed by 0.01 e in the median, and by about 0.3 e at most, in perchlorates, where our DFT code's match a calculation with all the electrons."}, "notes": ["Sites are numbered by element in the order of the structure's list, and are given only where an element's atoms differ by 0.05 e or more.", "A Bader charge is not an oxidation state: in a salt it's usually smaller, and in an alloy it also counts how the atoms share the space.", "Our own script averages the atoms' charges, and gives any maximum of the density on a bond between two like atoms of a non-metal or metalloid to those atoms.", "The remaining notes are on the crystal's structure and ground state.", "In a crystal of molecules, the gap in r²SCAN+rVV10 was typically 35 to 45% narrower than by G₀W₀ in our tests."], "values": {"mean_charges_e": {"Fe": 0.88, "H": 0.06, "C": 0.46, "O": -1.17}, "charges_of_unlike_sites_e": {"H1": 0.07, "H2": 0.03, "H3": 0.05, "H4": 0.04, "H5": 0.05, "H6": 0.01, "H7": 0.04, "H8": 0.05, "H9": 0.03, "H10": 0.12, "H11": 0.07, "H12": 0.16, "H13": 0.02, "H14": 0.05, "C1": 0.98, "C2": 1.02, "C3": 1.01, "C4": -0.15, "C5": 0.51, "C6": 1.62, "C7": -0.13, "C8": 0.52, "C9": 0.42, "C10": -0.13, "C11": -0.12, "C12": -0.01, "C13": -0.03, "C14": 0.98, "O1": -1.2, "O2": -1.19, "O3": -1.2, "O4": -1.22, "O5": -1.16, "O6": -1.09, "O7": -1.1}, "mean_basin_volumes_Å3": {"Fe": 9.0, "H": 6.4, "C": 8.5, "O": 17.2}}, "structure": {"cell": {"a": 9.948, "b": 7.056, "c": 10.472, "beta": 110.22}, "sites": [["Fe", "2a", 0.1367, 0.0055, 0.3119], ["H", "2a", 0.2198, 0.1157, 0.0943], ["H", "2a", 0.1861, 0.7735, 0.0506], ["H", "2a", 0.2063, 0.5205, 0.6916], ["H", "2a", 0.2127, 0.5673, 0.2323], ["H", "2a", 0.2886, 0.7146, 0.801], ["H", "2a", 0.288, 0.4644, 0.0372], ["H", "2a", 0.3221, 0.0005, 0.7496], ["H", "2a", 0.3299, 0.2421, 0.7101], ["H", "2a", 0.3408, 0.1722, 0.8773], ["H", "2a", 0.3678, 0.2354, 0.328], ["H", "2a", 0.3959, 0.543, 0.7541], ["H", "2a", 0.4019, 1.0098, 0.5239], ["H", "2a", 0.4442, 0.3278, 0.1157], ["H", "2a", 0.4361, 0.4795, 0.9795], ["C", "2a", 0.0016, 0.8576, 0.2063], ["C", "2a", 0.0544, 0.2231, 0.2483], ["C", "2a", 0.088, 0.0332, 0.4592], ["C", "2a", 0.2527, 0.0163, 0.1785], ["C", "2a", 0.2753, 0.8167, 0.1414], ["C", "2a", 0.2815, 0.65, 0.4931], ["C", "2a", 0.2862, 0.781, 0.3842], ["C", "2a", 0.2934, 0.6794, 0.2604], ["C", "2a", 0.295, 0.6209, 0.7207], ["C", "2a", 0.3343, 0.0884, 0.3098], ["C", "2a", 0.3511, 0.9643, 0.4195], ["C", "2a", 0.3705, 0.1358, 0.7896], ["C", "2a", 0.4047, 0.4645, 0.0688], ["C", "2a", 0.4691, 0.623, 0.1694], ["O", "2a", -0.0024, 0.3603, 0.2], ["O", "2a", 0.0502, 0.0597, 0.5494], ["O", "2a", 0.0854, 0.2637, 0.867], ["O", "2a", 0.2752, 0.4787, 0.4822], ["O", "2a", 0.2877, 0.7412, 0.608], ["O", "2a", 0.4072, 0.8015, 0.1152], ["O", "2a", 0.4327, 0.5987, 0.2886]], "relaxed_in": "r²SCAN+rVV10", "starting_structure": "a measured one from the Crystallography Open Database"}, "ground_state": {"method": "r²SCAN+rVV10", "program": "our DFT code", "energy_above_hull_meV_per_atom": 257, "magnetic_order": "none"}, "notes_on_the_results": {"notes": ["The remaining notes are on the crystal's structure and ground state.", "Its volume ends 6% smaller than in the measured structure from which it began. The calculation leaves out thermal and zero-point expansion."]}, "run_times": {"this_property": ["Our DFT code, r²SCAN+rVV10 single point with Bader charges (72 atoms, 60 k-points): 89 s on 16 vCPUs (Intel Xeon)."]}}